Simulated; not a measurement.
{"formula": "La5Co2Al3", "space_group": "Cmcm", "property": "magnetic ground state among collinear orders", "method": {"name": "r²SCAN", "program": "dft", "known_error": "On metals of V to Ni other than oxides and halides in our tests, it told rightly whether a magnet has a net moment or is an antiferromagnet in 82 of 96, made strong magnets' net moments 14% too large on average, and gave moments to 13 of 22 that have no magnetic order. Its competing phases and elements may have used any of our builds. Put on one zero, their energies agreed within 0.13 meV per atom in nine of ten, but about one magnetic run in fifty ended in another state."}, "notes": ["r²SCAN puts the magnetic metals Cr, Fe and Co too low in energy beside many of their compounds, so one that has been made can seem unstable, most of all where that element is among its competing phases."], "values": {"magnetic_order": "none", "kind_of_order_is_decided_in_this_method": true, "net_moment_μB_per_formula_unit": 0.0}, "structure": {"cell": {"a": 14.184, "b": 6.75, "c": 10.645}, "sites": [["La", "4c", 0, 0.0887, 0.25], ["La", "8e", 0.38, 0, 0], ["La", "8g", 0.2144, 0.7647, 0.25], ["Co", "8f", 0, 0.172, 0.5642], ["Al", "4c", 0, 0.6151, 0.25], ["Al", "8e", 0.1457, 0, 0]], "relaxed_in": "r²SCAN", "starting_structure": "a guess, made by putting other elements into another crystal's structure, and relaxing or resizing it with learned potentials"}, "ground_state": {"method": "r²SCAN", "program": "dft", "energy_above_hull_meV_per_atom": 38}, "notes_on_the_results": {"notes": ["No lower state came from starting with parallel or opposed spins."]}}